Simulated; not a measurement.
{"formula": "MgRh6Al5", "space_group": "Immm", "property": "orbital make-up of the electronic states", "method": {"name": "r²SCAN, with Löwdin's projections of the states", "program": "our DFT code", "known_error": "In our tests on 61 crystals, our DFT code and VASP agreed within 0.05 eV on a centre and 1 point on a share nine times in ten, but another choice of orbitals often changes a share by 10 to 60% of itself, and typically moves a centre by 0.1 eV, or by 0.3 for an early metal's d and 0.7 for a metal's p."}, "notes": ["Our DFT code projects the states on free atoms' orbitals, made orthogonal by Löwdin's method, and our own script averages over energy, so counts and shares are approximate.", "A shell's centre is the mean energy of the middle 80% of its filled states, over all its element's atoms, and its marks are the means around their 10% and 90% points. Its count includes its share of the bonds, so a formally empty shell has one too.", "Energies are from the Fermi level, and states are counted down to −12 eV, or −17 for Al 3p. A shell may have gaps between its marks, so its centre is a mean and needn't be a level. Weight in a distant band can pull a mark far out, and the centre too.", "Densities of states are of both spins, and are converged to about 5%, except beside narrow peaks and in dips. Those at the Fermi level are averaged over about 0.1 eV, so beside a steep edge they take in its tail.", "The rest of the states lies in shells that aren't named, such as most elements' outer s, or in no orbital, as between the atoms. Most metals' empty p shells aren't projected on, so their neighbours' counts and shares take in part of that weight."], "values": {"filled_shells": {"Rh 4d": {"electrons_per_atom": 8.5, "centre_eV": -3.14, "lower_mark_eV": -5.4, "upper_mark_eV": -1.6}, "Al 3p": {"electrons_per_atom": 2.1, "centre_eV": -4.36, "lower_mark_eV": -7.6, "upper_mark_eV": -1.5}}, "states_at_the_fermi_level_per_eV_per_atom": 0.13, "mean_states_per_eV_per_atom_in_ranges_from_the_fermi_level": {"−1.5 to 0 eV": 0.3, "−0.3 to 0 eV": 0.15, "0 to 0.3 eV": 0.14, "0 to 1.5 eV": 0.36}, "shares_at_the_fermi_level_percent": {"Rh 4d": 59, "Al 3p": 27, "the rest": 13}, "states_at_the_fermi_level_per_eV_per_atom_of_its_element": {"Rh 4d": 0.16, "Al 3p": 0.088}}, "structure": {"cell": {"a": 4.228, "b": 5.984, "c": 12.679}, "sites": [["Mg", "2a", 0, 0, 0], ["Rh", "4h", 0, 0.2428, 0.5], ["Rh", "8l", 0, 0.2536, 0.1694], ["Al", "2d", 0.5, 0, 0.5], ["Al", "4i", 0, 0, 0.3329], ["Al", "4j", 0.5, 0, 0.1647]], "relaxed_in": "r²SCAN", "starting_structure": "a calculated one from the Alexandria database"}, "ground_state": {"method": "r²SCAN", "program": "our DFT code", "energy_above_hull_meV_per_atom": 0, "magnetic_order": "none"}, "notes_on_the_results": {"notes": ["Within 1.5 eV of the Fermi level the density of states, per eV and atom and averaged over about 0.1 eV, is highest (0.97) at the lower end of that range. Within 1.5 eV of the Fermi level it is lowest (0.13) at +0.05 eV."]}, "run_times": {"this_property": ["Our DFT code, r²SCAN single point with density of states (12 atoms, 9×9×9 k-mesh, 16×16×16 k-mesh for the density of states): 39 s on 16 vCPUs (AMD EPYC)."]}}